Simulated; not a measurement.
{"formula": "Ag3Au3Sn2", "space_group": "C2/m", "property": "plasma frequency and Fermi velocity", "method": {"name": "r²SCAN", "program": "The DFT code and BoltzTraP2 26.3.1", "known_error": "In our tests on 28 metals, its plasma frequencies missed the measured ones by 13% in the median and were mostly too high, most of all in the magnets Fe and FeSn, at 1.7 and 2.6 times the measured."}, "notes": ["BoltzTraP2 interpolated the bands from 2806 irreducible k-points. The sums over the Fermi surface are at 300 K, without spin–orbit coupling. The plasma frequency is Drude's, unscreened. All electrons are taken to have one mean free path λ, which isn't calculated. Correlations that make electrons heavier are left out.", "The remaining notes are on the crystal's structure and ground state.", "The crystal's structure is within 0.1 Å of space group Immm."], "structure": {"cell": {"a": 12.66, "b": 5.158, "c": 5.162, "beta": 113.91}, "sites": [["Ag", "2a", 0, 0, 0], ["Ag", "4i", 0.1188, 0, 0.617], ["Au", "2d", 0, 0.5, 0.5], ["Au", "4i", 0.3753, 0, 0.8745], ["Sn", "4i", 0.2531, 0, 0.2509]], "relaxed_in": "r²SCAN", "starting_structure": "a calculated one from the Alexandria database"}, "values": {"plasma_frequency_eV": 6.55, "rms_fermi_velocity_1e5_m_per_s": 10.4, "resistivity_times_mean_free_path_1e-16_ohm_m2": 12.4, "lowest_plasma_frequency_eV": 6.37, "highest_plasma_frequency_eV": 6.78, "resistivity_times_mean_free_path_along_best_axis_1e-16_ohm_m2": 11.8, "resistivity_times_mean_free_path_along_worst_axis_1e-16_ohm_m2": 12.8}, "ground_state": {"method": "r²SCAN", "program": "dft", "energy_above_hull_meV_per_atom": 98, "magnetic_order": "none"}, "notes_on_the_results": {"notes": ["The plasma frequency is 6.78 eV at 3° from c, 6.50 along b and 6.37 at 3° from the normal to the bc plane, with a root mean square of 6.55. On their own k-mesh, these sums have 0.29 states per eV and atom at the Fermi level.", "The resistivity times λ is 11.8 × 10⁻¹⁶ Ω m² at 4° from c and 12.8 across that direction, with a harmonic mean of 12.4."]}, "run_times": {"this_property": ["r²SCAN single point with band energies, 9 runs (8 atoms, 288 k-points): from 9 s (bands at 139 k-points) to 23 s (bands at 935 k-points) on 16 vCPUs (AMD EPYC), summing to 2.6 min.", "BoltzTraP2, band interpolation and Boltzmann transport, 4 runs (8 atoms): from 11 s (4 bands, 139 irreducible k-points) to 52 s (5 bands, 2,806 irreducible k-points) on 4 vCPUs (AMD EPYC), summing to 89 s.", "Together these used 48 vCPU-minutes."]}}